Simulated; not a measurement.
{"step": "CH2C(CH2)CH2O* → tmm* + O*", "abbreviations": {"tmm": "trimethylenemethane, C4H6"}, "face": "Ru(0001)", "about": "Part of a network of reactions for the thermal atomic layer deposition of Ru on itself. The slab was cut from the crystal at rev-vdW-DF2's lattice (a = 2.711, c = 4.276 Å), and is 6.4 Å thick, with its lowest 50% of atoms held. In rev-vdW-DF2's tests of this slab with Cl, CO and an adatom, a finer k-mesh than the energies' moved an energy of adsorption by up to 0.01 eV (0.5%), a wider cell (where the site was the same) by 0.01 eV (0.6%), and more held layers by 0.07 eV (3.3%), where the percentages are of those energies' mean size.", "method": "Plane-wave PAW DFT in our DFT code. rev-vdW-DF2 made the structures and vibrations, from starts that learned potentials proposed, and r²SCAN+rVV10, optB88-vdW and RPBE are single points on those structures. optB88-vdW is close kin to rev-vdW-DF2, so their agreement shows little, and RPBE has no dispersion, so it binds large fragments too weakly. A star marks what is adsorbed. Each fragment is alone in its cell on a clean face, where a film that grows is crowded and rough. Energies are electronic, with no zero-point energy unless they say so. The slab is Ru64, with its lowest 32 atoms held, in a cell of 1.02 nm² by 22.5 Å, with a dipole correction. Its k-mesh is 2×2 shifted for structures and 3×3 shifted for energies, which are extrapolated from a Gaussian smearing of 0.2 eV. Each energy had a search for lower electronic states. rev-vdW-DF2's also tested for a magnet, and the other methods have spin only where it found one. Wavenumbers are with the slab held still, so by the reduced mass the stretch of a bond to one of its atoms is too low, by up to about half where that atom is much the lighter. Reactants and products are each at their lowest found, and apart, from runs that aren't among those timed here. Atoms count as bonded within 1.22 times the sum of their covalent radii plus 0.1 Å, and hollows of different stacking aren't told apart.", "search": "The learned potential PET-MAD began 18 scans and 40 guesses with the bonds half made, and refined the lowest, which it also tried at 24 other places. Another learned potential climbed from 32 copies of the lowest tops. DFT tried 4 of the lowest paths, and a lower one may exist. Moves between sites and conformers are taken to be faster than the step. One calculator jumped between all these structures, which is the likely cause of any warning on its trajectory's energy.", "known_errors": ["Against 15 barriers of small molecules on Ru, Rh, Ir and NiAl, derived from measurements (three are those of functionals that match molecular beams, one of them RPBE), the mean absolute error was 0.41 eV (46% of the mean size) in rev-vdW-DF2, 0.50 (55%) in r²SCAN+rVV10, 0.35 (39%) in optB88-vdW and 0.16 (18%) in RPBE. On average rev-vdW-DF2 put the 7 from the gas 0.56 eV (77%) too low, the 5 splittings on the surface 0.29 eV (31%) too low and the 3 recombinations 0.28 eV (22%) too high. In rev-vdW-DF2, 29 differences between them of over 0.2 eV (0.87 on average) were 58% off, and 86% had the right sign. So rev-vdW-DF2 missed our pass mark (0.2 eV and 25%, with differences under 50% off and 85% right in sign). RPBE met it. Trends between faces are barely tested. No measured case had a halogen, a precursor or a large ligand, or was on Mo or a silicide.", "A random 162 steps were searched again on PET-MAD alone, about three times as hard and from another seed. In rev-vdW-DF2 its top was over 0.1 eV lower (about 14% of a typical barrier) in 24, and that much higher in 11. Only 10 of the lower ones were converged saddles that lead to the products, and those were at most 0.5 eV lower.", "As a test of the program alone, VASP made r²SCAN+rVV10 single points on the same structures for 1099 steps of smaller fragments without spin. Its barriers differed from our DFT code's by a mean 0.004 eV (0.6% of their mean size), and by at most 0.03."], "outcome": "The top is a saddle that was converged on DFT's forces, with a negative curvature along its mode. DFT relaxations from its two sides gave the structures before and after it. Those could stop at 0.05 eV/Å, so either may be a shelf and no true minimum.", "top_above_the_reactants_eV": {"rev-vdW-DF2": 0.69, "r²SCAN+rVV10": 0.79, "optB88-vdW": 0.65, "RPBE": 0.68, "range": "0.14 eV, 20% of their mean size (0.14 eV without RPBE)"}, "reaction_energy_eV": {"rev-vdW-DF2": -1.19, "r²SCAN+rVV10": -1.27, "optB88-vdW": -1.32, "RPBE": -1.31, "range": "0.13 eV, 10% of their mean size (0.13 eV without RPBE)", "signs": "agree"}, "rates": {"about": "By transition-state theory, at kT/h over the highest in free energy of the top and the two sides, with no tunnelling, diffusion or count of equivalent paths. Where two fragments meet, a constant is per site, and is to be multiplied by both coverages. The adsorbate's atoms vibrate harmonically on a rigid slab, with imaginary modes and those under 50 cm⁻¹ raised to that, which understates the entropy of what is loosely bound.", "°C": [200, 300, 400], "forward": {"rev-vdW-DF2_zero_point_change_to_the_top_eV": -0.07, "rev-vdW-DF2_prefactor_over_the_top_at_300_°C_per_s": "1.3e+13", "log10_rate_constant_per_s": {"rev-vdW-DF2": [6.5, 7.7, 8.6], "r²SCAN+rVV10": [5.4, 6.8, 7.8], "optB88-vdW": [6.8, 8.0, 8.8], "RPBE": [6.5, 7.7, 8.6], "range": [1.4, 1.2, 1.0], "range_without_RPBE": [1.4, 1.2, 1.0]}}, "backward": {"rev-vdW-DF2_zero_point_change_to_the_top_eV": -0.1, "rev-vdW-DF2_prefactor_over_the_top_at_300_°C_per_s": "8.8e+12", "log10_rate_constant_per_s": {"rev-vdW-DF2": [-6.0, -2.7, -0.3], "r²SCAN+rVV10": [-8.0, -4.3, -1.7], "optB88-vdW": [-7.1, -3.5, -1.0], "RPBE": [-7.2, -3.6, -1.1], "range": [2.0, 1.6, 1.4], "range_without_RPBE": [2.0, 1.6, 1.4]}}}, "in_rev-vdW-DF2": {"apart": {"CH2C(CH2)CH2O*": "C to 3 Ru (×2); C to 1 Ru; O to 2 Ru", "tmm*": "C to 1 Ru (×3)", "O*": "O to 3 Ru"}, "along_the_path": {"before": {"eV_against_the_top_on_the_structures_mesh": -0.68, "parting_C8–O11_Å": 1.44, "bonded": "C to 3 Ru (×2); C to 1 Ru; O to 2 Ru"}, "top": {"eV_against_the_top_on_the_structures_mesh": 0.0, "parting_C8–O11_Å": 1.96, "bonded": "C to 3 Ru (×2); C to 1 Ru; O to 3 Ru"}, "after": {"eV_against_the_top_on_the_structures_mesh": -1.78, "parting_C8–O11_Å": 3.41, "bonded": "C to 1 Ru (×3); O to 3 Ru"}}, "at_the_top": {"bonds_to_the_slab_Å": {"C1–Ru(s)": [2.33, 2.43, 2.45], "C4–Ru(s)": [2.15], "C5–Ru(s)": [2.33, 2.42, 2.45], "O11–Ru(s)": [2.04, 2.04, 2.38]}, "own_bonds_Å": {"C1–C4": 1.49, "C4–C5": 1.49, "C4–C8": 1.43}, "bader_charge_e": -1.09, "bader_charges_e": {"C1": -0.27, "C4": -0.09, "C5": -0.27, "C8": 0.11, "O11": -0.83}, "work_function_eV": {"clean": 5.3, "with_it": 4.42}, "d_band_centre_of_the_bonded_atoms_when_clean_eV": -1.46, "largest_move_of_a_slab_atom_Å": 0.05, "wavenumbers_cm-1": "484i 118 122 193 278 279 294 321 416 426 461 570 581 613 778 785 917 962 974 1004 1008 1031 1221 1269 1299 1338 1422 2712 2714 2856 2857 3046 3138", "structure_Å": "C1 0.00 0.00 1.83; H2 -0.05 -1.03 2.26; H3 -0.92 0.56 2.14; C4 1.26 0.73 2.16; C5 1.26 2.18 1.83; H6 0.31 2.70 2.13; H7 2.12 2.73 2.26; C8 2.37 0.08 2.77; H9 2.21 -0.89 3.23; H10 3.14 0.71 3.23; O11 3.64 -0.66 1.48; Ru(s) -1.50 0.70 0.03; Ru(s) -0.14 -1.62 0.03; Ru(s) 1.25 0.73 0.01; Ru(s) -0.10 3.12 0.03; Ru(s) 2.59 3.10 0.03; Ru(s) 2.60 -1.62 0.01; Ru(s) 3.96 0.73 0.01; Ru(s) 5.29 -1.61 0.04"}}, "run_times": ["a search for a fragment's poses with the learned potential PET-MAD (75 atoms): 198 s on 16 vCPUs (AMD EPYC).", "a search for a step's saddles with the learned potential PET-MAD (75 atoms): 933 s on 16 vCPUs (AMD EPYC).", "rev-vdW-DF2 search for a saddle and its ends in our DFT code, with the learned potential PET-MAD choosing the steps, 2 runs (75 atoms): 327 to 802 s each on 16 vCPUs (AMD EPYC).", "rev-vdW-DF2 relaxation of a slab in our DFT code (64 atoms): 29 s on 16 vCPUs (AMD EPYC).", "rev-vdW-DF2 single point on a slab in our DFT code, with a search for lower electronic states, 3 runs (64 to 75 atoms): 16 to 310 s each on 16 vCPUs (AMD EPYC).", "r²SCAN+rVV10 single point on a slab in our DFT code, with a search for lower electronic states, 2 runs (64 to 75 atoms): 130 to 141 s each on 16 vCPUs (AMD EPYC).", "optB88-vdW single point on a slab in our DFT code, with a search for lower electronic states, 2 runs (64 to 75 atoms): 32 to 48 s each on 16 vCPUs (AMD EPYC).", "RPBE single point on a slab in our DFT code, with a search for lower electronic states, 2 runs (64 to 75 atoms): 24 to 40 s each on 16 vCPUs (AMD EPYC).", "searches for saddles and their ends with a learned potential, and not DFT (75 atoms): 12 s on one shared H100.", "rev-vdW-DF2 force constants of an adsorbate by finite differences in our DFT code, 2 runs (75 atoms): 341 to 414 s each on 16 vCPUs (AMD EPYC)."]}